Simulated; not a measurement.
{"formula": "CsBrF", "space_group": "I4/mmm", "property": "surface energy and band edges", "of": {"face": "(0 0 1)", "termination": "F, with Cs at 0.29 Å beneath it as cut"}, "method": {"name": "r²SCAN+rVV10 on a slab, with HSE06 for the band edges that are marked so", "program": "dft", "known_error": "In our tests on ten faces, ionisation energies were on average 0.4 eV off in HSE06 and 0.8 in r²SCAN, and up to 1.1 and 1.7 too low (MgO), and seven faces' affinities 0.3 and 0.4 eV off on average, and up to 0.9 and 1.2; the surface energy is untested."}, "notes": ["The cut breaks 11.1 Cs–F (2.91 Å) bonds per nm², for the two new faces together.", "The slab is bare and stoichiometric. A learned potential (PET-OMat) chose its cut and starting positions, from which r²SCAN+rVV10 relaxed it, with its middle held. A reconstruction may have been missed.", "The remaining notes are on the crystal's structure and ground state.", "The gap of a halide in r²SCAN+rVV10 is typically 25 to 35% too narrow, by our tests."], "values": {"surface_energy_J_per_m2": 0.24, "ionisation_energy_eV": 5.44, "electron_affinity_eV": 2.57, "ionisation_energy_hse06_eV": 6.16, "electron_affinity_hse06_eV": 2.3, "gap_at_face_eV": 2.86, "tensile_surface_stress_averaged_over_directions_N_per_m": 0.4, "outer_atoms_move_out_from_slab_middle_A": {"F": -0.01}}, "structure": {"cell": {"a": 4.238, "c": 19.89}, "sites": [["Cs", "4e", 0, 0, 0.1697], ["Br", "4e", 0, 0, 0.44], ["F", "4e", 0, 0, 0.3158]], "relaxed_in": "r²SCAN+rVV10", "starting_structure": "a calculated one from the Materials Project", "slab": {"atoms": 18, "thickness_A": 29.8, "surface_cell": {"a": 4.24, "b": 4.24, "gamma": 90.0}}}, "ground_state": {"method": "r²SCAN+rVV10", "program": "dft", "energy_above_hull_meV_per_atom": 0, "magnetic_order": "none"}, "run_times": {"this_property": ["The learned potential PET-OMat, first guess at the structure, which DFT may not use (6 atoms): 7 s on 4 vCPUs (AMD EPYC).", "The learned potential PET-OMat, screening and relaxations of candidate slabs, 3 runs (at most 128 atoms): from 24 s (1 face) to 3.7 min (12 faces) on 16 vCPUs (AMD EPYC), summing to 4.8 min.", "r²SCAN+rVV10 relaxation in a fixed cell, 5 runs (cell with vacuum): from 9 s (18 atoms, 16 k-points, 2 steps) to 40 s (36 atoms, 8 k-points, 5 steps) on 16 vCPUs (AMD EPYC), summing to 1.8 min.", "r²SCAN+rVV10 relaxation in a fixed cell (12 atoms, 16 k-points, cell with vacuum, 4 steps): 21 s on 4 vCPUs (AMD EPYC).", "r²SCAN+rVV10 single point, 8 runs: from 7 s (6 atoms, 75 k-points) to 44 s (30 atoms, 8 k-points, cell with vacuum) on 4 vCPUs (AMD EPYC), summing to 2.2 min.", "r²SCAN+rVV10 single point, 4 runs (cell with vacuum): from 10 s (30 atoms, 9 k-points) to 20 s (36 atoms, 10 k-points) on 16 vCPUs (AMD EPYC), summing to 58 s.", "r²SCAN+rVV10 single point with band energies, 3 runs (cell with vacuum): from 13 s (18 atoms, 25 k-points, bands at 23 k-points) to 40 s (36 atoms, 10 k-points, bands at 24 k-points) on 16 vCPUs (AMD EPYC), summing to 84 s.", "r²SCAN+rVV10 single point with band energies, 2 runs (6 atoms, bands at 1 k-point): 5 s (75 k-points) and 6 s (64 k-points) on 4 vCPUs (AMD EPYC).", "HSE06 single point with band energies (6 atoms, 64 k-points, bands at 2 k-points): 11 s on 16 vCPUs (AMD EPYC).", "HSE06 single point, 3 runs (9 k-points, cell with vacuum): from 9 s (12 atoms) to 49 s (30 atoms) on 16 vCPUs (AMD EPYC), summing to 96 s.", "Together these used 3.0 vCPU-hours.", "These runs were for 3 cuts of its faces together."]}}